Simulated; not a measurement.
{"formula": "Y3PdAl5", "space_group": "P-62m", "property": "plasma frequency and Fermi velocity", "method": {"name": "r²SCAN", "program": "The DFT code and BoltzTraP2 26.3.1", "known_error": "In our tests on 28 metals, its plasma frequencies missed the measured ones by 13% in the median and were mostly too high, most of all in the magnets Fe and FeSn, at 1.7 and 2.6 times the measured."}, "notes": ["BoltzTraP2 interpolated the bands from 231 irreducible k-points. The sums over the Fermi surface are at 300 K, without spin–orbit coupling. The plasma frequency is Drude's, unscreened. All electrons are taken to have one mean free path λ, which isn't calculated. Correlations that make electrons heavier are left out."], "values": {"plasma_frequency_eV": 3.11, "rms_fermi_velocity_1e5_m_per_s": 5.05, "resistivity_times_mean_free_path_1e-16_ohm_m2": 26.5, "lowest_plasma_frequency_eV": 3.04, "highest_plasma_frequency_eV": 3.15, "resistivity_times_mean_free_path_along_best_axis_1e-16_ohm_m2": 25.6, "resistivity_times_mean_free_path_along_worst_axis_1e-16_ohm_m2": 27.0}, "structure": {"cell": {"a": 6.997, "c": 4.376}, "sites": [["Y", "3f", 0.4141, 0, 0], ["Pd", "1a", 0, 0, 0], ["Al", "2d", "1/3", "2/3", 0.5], ["Al", "3g", 0.7671, 0, 0.5]], "relaxed_in": "r²SCAN", "starting_structure": "a calculated one from the Alexandria database"}, "ground_state": {"method": "r²SCAN", "program": "dft", "energy_above_hull_meV_per_atom": 0, "magnetic_order": "none"}, "notes_on_the_results": {"notes": ["The plasma frequency is 3.15 eV in the ab plane and 3.04 along c, with a root mean square of 3.11. On their own k-mesh, these sums have 0.30 states per eV and atom at the Fermi level.", "The resistivity times λ is 27.0 × 10⁻¹⁶ Ω m² in the ab plane and 25.6 along c, with a harmonic mean of 26.5."]}, "run_times": {"this_property": ["r²SCAN single point with band energies (9 atoms, 324 k-points, bands at 48 k-points): 21 s on 4 vCPUs (AMD EPYC).", "r²SCAN single point with band energies, 4 runs (9 atoms, 324 k-points): from 11 s (bands at 112 k-points) to 13 s (bands at 320 k-points) on 16 vCPUs (AMD EPYC), summing to 48 s.", "BoltzTraP2, band interpolation and Boltzmann transport, 3 runs (9 atoms, 6 bands): from 5 s (231 irreducible k-points) to 6 s (112 irreducible k-points) on 4 vCPUs (AMD EPYC), summing to 17 s.", "Together these used 15 vCPU-minutes."]}}